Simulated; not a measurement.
{"formula": "Tl2NpSnS4", "space_group": "P2/m", "property": "orbital make-up of the electronic states", "method": {"name": "r²SCAN+rVV10, with Löwdin's projections of the states", "program": "our DFT code", "known_error": "In our tests on 61 crystals, our DFT code and VASP agreed within 0.05 eV on a centre and 1 point on a share nine times in ten, but another choice of orbitals often changes a share by 10 to 60% of itself, and typically moves a centre by 0.1 eV, or by 0.3 for an early metal's d and 0.7 for a metal's p."}, "notes": ["Our DFT code projects the states on free atoms' orbitals, made orthogonal by Löwdin's method, and our own script averages over energy, so counts and shares are approximate.", "A shell's centre is the mean energy of the middle 80% of its filled states, over all its element's atoms, and its marks are the means around their 10% and 90% points. Its count includes its share of the bonds, so a formally empty shell has one too.", "Energies are from the valence-band top, and states are counted down to −12 eV, or −17 for Tl 6s, Tl 6p, Np 6d, Sn 5s, Sn 5p and S 3p. A shell may have gaps between its marks, so its centre is a mean and needn't be a level. Weight in a distant band can pull a mark far out, and the centre too.", "In reality the 5f states of Np are much changed by spin–orbit coupling and by correlation, which are left out, so their figures are only a rough guide.", "The shares of the highest filled and the lowest empty state are means over any states that are degenerate with them. Those within 0.3 eV can differ, since a flatter band nearby can outweigh that state.", "The rest of the states lies in shells that aren't named, such as most elements' outer s, or in no orbital, as between the atoms. Most metals' empty p shells aren't projected on, so their neighbours' counts and shares take in part of that weight.", "The d shell of Np is wide enough to take in part of the neighbours' states, so its weight in the filled states can be too high.", "These states are calculated without spin–orbit coupling, which would split Sn 5p and Tl 6p.", "The remaining notes are on the crystal's structure and ground state.", "A partly filled 5f shell has several states in r²SCAN, and a calculation can end in one that is up to 0.1 eV per atom above the lowest, with another gap and another ranking of the magnetic orders.", "The ground state's moments on neptunium are the spins alone, without the orbital moments that spin–orbit coupling brings. The real moments on neptunium, and their order, may be quite different, or they may vanish.", "r²SCAN puts the filled 5f levels of neptunium too high and the empty ones too low, so the real gap may be much wider than r²SCAN's.", "r²SCAN+rVV10 can choose the wrong magnetic order, or give one to a crystal that really has none."], "structure": {"cell": {"a": 7.178, "b": 4.073, "c": 7.619, "beta": 107.32}, "sites": [["Tl", "1a", 0, 0, 0], ["Tl", "1e", 0.5, 0.5, 0], ["Np", "1f", 0, 0.5, 0.5], ["Sn", "1g", 0.5, 0, 0.5], ["S", "2m", 0.2213, 0, 0.7001], ["S", "2n", 0.2454, 0.5, 0.298]], "relaxed_in": "r²SCAN+rVV10", "starting_structure": "a calculated one from the Alexandria database"}, "values": {"filled_shells": {"Tl 6s": {"electrons_per_atom": 1.9, "centre_eV": -5.12, "lower_mark_eV": -6.7, "upper_mark_eV": -1.8}, "Tl 6p": {"electrons_per_atom": 0.9, "centre_eV": null, "lower_mark_eV": null, "upper_mark_eV": -2.0}, "Np 6d": {"electrons_per_atom": 2.3, "centre_eV": null, "lower_mark_eV": null, "upper_mark_eV": -1.5}, "Np 5f": {"electrons_per_atom": 3.9, "centre_eV": -1.61, "lower_mark_eV": -2.9, "upper_mark_eV": -1.0}, "Sn 5s": {"electrons_per_atom": 1.9, "centre_eV": -5.39, "lower_mark_eV": -9.0, "upper_mark_eV": -0.6}, "Sn 5p": {"electrons_per_atom": 1.6, "centre_eV": null, "lower_mark_eV": null, "upper_mark_eV": -2.5}, "S 3p": {"electrons_per_atom": 4.5, "centre_eV": -3.17, "lower_mark_eV": -5.4, "upper_mark_eV": -1.7}}, "shares_within_0.3_eV_of_the_valence_band_top_percent": {"S 3p": 45, "Sn 5s": 22, "Np 5f": 11, "Tl 6s": 8, "Np 6d": 6, "Tl 6p": 3, "Sn 5p": 1, "the rest": 4}, "shares_within_0.3_eV_of_the_conduction_band_bottom_percent": {"Np 5f": 77, "S 3p": 11, "Tl 6p": 4, "Np 6d": 3, "Sn 5s": 1, "Sn 5p": 1, "the rest": 2}, "shares_of_the_highest_filled_state_percent": {"S 3p": 50, "Sn 5s": 21, "Np 5f": 19, "Tl 6s": 6, "the rest": 4}, "shares_of_the_lowest_empty_state_percent": {"Np 5f": 79, "S 3p": 6, "Tl 6p": 5, "Np 6d": 5, "Sn 5p": 1, "Sn 5s": 1, "the rest": 2}}, "ground_state": {"method": "r²SCAN+rVV10", "program": "our DFT code", "energy_above_hull_meV_per_atom": 36, "magnetic_order": "antiferromagnetic"}, "notes_on_the_results": {"notes": ["Part of Tl 6p lies far down, among the s bands, which pull its lower mark down to −13.0 eV, and can pull its centre too, which comes out at −5.19 eV, so neither is given as a value.", "Part of Np 6d lies far down, among the s bands, which pull its lower mark down to −13.2 eV, and can pull its centre too, which comes out at −5.21 eV, so neither is given as a value.", "Part of Sn 5p lies far down, among the s bands, which pull its lower mark down to −13.0 eV, and can pull its centre too, which comes out at −4.97 eV, so neither is given as a value."]}, "run_times": {"this_property": ["Our DFT code, r²SCAN+rVV10 single point with density of states (16 atoms, 84 k-points, 448-point k-mesh for the density of states, spin-polarised): 2.1 min on 16 vCPUs (Intel Xeon)."]}}